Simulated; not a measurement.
{"formula": "Ca3InP3", "space_group": "Pnma", "property": "surface energy and band edges", "of": {"face": "(1 0 0)", "termination": "half a plane of P, with Ca at 0.27 Å, Ca at 1.20 Å, P at 1.81 Å, Ca at 2.25 Å, InP at 2.43 Å, InP at 3.66 Å, Ca at 3.85 Å, P at 4.29 Å, Ca at 4.89 Å, Ca at 5.82 Å and 2 P at 6.06 Å beneath it as cut"}, "method": {"name": "r²SCAN on a slab, with HSE06 for the band edges that are marked so", "program": "dft", "known_error": "In our tests on ten faces, ionisation energies were on average 0.4 eV off in HSE06 and 0.8 in r²SCAN, and up to 1.1 and 1.7 too low (MgO), and seven faces' affinities 0.3 and 0.4 eV off on average, and up to 0.9 and 1.2; the surface energy is untested."}, "notes": ["The cut leaves half of one plane on each side, and a face that ends in a whole plane can have very different values.", "The cut breaks 14.3 Ca–P (2.84 to 3.36 Å) bonds per nm², for the two new faces together.", "The slab is bare and stoichiometric. A learned potential (PET-OMat) chose its cut and starting positions, from which r²SCAN relaxed it, with its middle held. A reconstruction may have been missed.", "The remaining notes are on the crystal's structure and ground state.", "The gap in r²SCAN is typically 20 to 30% too narrow, by our tests."], "values": {"surface_energy_J_per_m2": 0.61, "ionisation_energy_eV": 3.61, "electron_affinity_eV": 2.3, "ionisation_energy_hse06_eV": 3.84, "electron_affinity_hse06_eV": 2.17, "gap_at_face_eV": 1.31, "tensile_surface_stress_averaged_over_directions_N_per_m": 0.9, "outer_atoms_move_out_from_slab_middle_A": {"P": -0.09}}, "structure": {"cell": {"a": 12.064, "b": 4.145, "c": 13.512}, "sites": [["Ca", "4c", 0.0665, 0.25, 0.1016], ["Ca", "4c", 0.2698, 0.25, 0.2896], ["Ca", "4c", 0.3471, 0.25, 0.0053], ["In", "4c", 0.0508, 0.25, 0.7], ["P", "4c", 0.0511, 0.25, 0.367], ["P", "4c", 0.1028, 0.25, 0.8865], ["P", "4c", 0.2526, 0.25, 0.6287]], "relaxed_in": "r²SCAN", "starting_structure": "a calculated one from the Materials Project", "slab": {"atoms": 56, "thickness_A": 24.1, "surface_cell": {"a": 4.15, "b": 13.51, "gamma": 90.0}}}, "ground_state": {"method": "r²SCAN", "program": "dft", "energy_above_hull_meV_per_atom": 0, "magnetic_order": "none"}, "run_times": {"this_property": ["The learned potential PET-OMat, first guess at the structure, which DFT may not use (28 atoms): 10 s on 4 vCPUs (AMD EPYC).", "The learned potential PET-OMat, screening and relaxations of candidate slabs, 4 runs: from 73 s (at most 128 atoms, 1 face) to 5.7 min (at most 128 atoms, 12 faces) on 16 vCPUs (AMD EPYC), summing to 12 min.", "r²SCAN relaxation in a fixed cell, 2 runs (28 atoms, 8 k-points, cell with vacuum): 57 s (4 steps) and 2.0 min (5 steps) on 4 vCPUs.", "r²SCAN single point, 4 runs (28 atoms): from 23 s to 60 s (both of those: 10 k-points, cell with vacuum) on 4 vCPUs, summing to 2.3 min.", "r²SCAN relaxation in a fixed cell, 4 runs (cell with vacuum): from 40 s (56 atoms, 8 k-points, 4 steps) to 2.4 min (84 atoms, 12 k-points, 4 steps) on 16 vCPUs (Intel Xeon), summing to 5.8 min.", "r²SCAN single point, 6 runs: from 17 s (56 atoms, 4 k-points, cell with vacuum) to 1.7 min (84 atoms, 14 k-points, cell with vacuum) on 16 vCPUs (Intel Xeon), summing to 4.2 min.", "r²SCAN single point, 2 runs (28 atoms, 3 k-points, cell with vacuum): 18 to 23 s each on 4 vCPUs (Intel Xeon).", "r²SCAN single point with band energies, 3 runs (cell with vacuum): from 80 s (56 atoms, 10 k-points, bands at 21 k-points) to 3.4 min (84 atoms, 14 k-points, bands at 15 k-points) on 16 vCPUs (Intel Xeon), summing to 6.7 min.", "r²SCAN single point with band energies, 2 runs (28 atoms, bands at 1 k-point): 28 s (12 k-points) and 36 s (24 k-points) on 4 vCPUs (Intel Xeon).", "HSE06 single point with band energies (28 atoms, 12 k-points, bands at 1 k-point): 39 s on 32 vCPUs (AMD EPYC).", "HSE06 single point, 3 runs (cell with vacuum): from 27 s (28 atoms, 3 k-points) to 2.7 min (56 atoms, 4 k-points) on 16 vCPUs (Intel Xeon), summing to 3.7 min.", "Together these used 9.4 vCPU-hours.", "These runs were for 3 cuts of its faces together."]}}